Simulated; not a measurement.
{"material": "amorphous Ca₀.₉Hf₀.₁O₁.₁ on GaN", "family": "amorphous insulators on GaN and silicon carbide", "design": {"channel": "GaN", "host": "Ca", "guest": "Hf", "share": 0.1, "nitrogen": 0}, "what": "one periodic stack of amorphous Ca₀.₉Hf₀.₁O₁.₁ and GaN(0001), with two interfaces", "formula": "Ca50Ga120Hf5H18N120O69", "method": "Quenched from the melt with the learned potential PET-MAD, and partly relaxed in r²SCAN with the channel's inner planes held. The barriers use this stack's line-up, HSE06 edges for the channel, and dielectric-dependent PBE0 edges for the vibrating glass. The channel is two mirrored halves, whose backs are capped with hydrogen and face each other across a gap.", "check_against_measurements": {"summary": "Barriers for holes were compared with 18 photoemission values from three groups, mostly of simple oxides on GaN. A change of insulator within one group's values was 0.63 eV off, against 1.03 eV for predicting no change, but among the metal oxides alone it was hardly better than predicting no change. Barriers for electrons failed the same check (1.6 eV off, no better than no change), and oxynitrides, the interface's own dipole and the other properties are unchecked.", "properties": {"barrier for holes": {"bar": "missed, with an error in a change of 0.63 eV, where 0.5 was allowed and predicting no change gives 1.03", "least_change_taken_as_resolved": "0.65 eV"}}, "failed": {"barrier for electrons": "an error in a change of 1.63 eV, against a bar of 0.50 and 1.60 for predicting no change"}}, "known_limit": "Against 12 measured cases on GaN and SiC, ten of this method's conduction edges were within about 0.8 eV, as often high as low. MgO's was about 3 eV too low, and that of an oxide of Al and Ti 1.5 eV too high. So a change in the barrier for electrons between insulators was no better than predicting none.", "caveats": ["By our own rule, a cell is partly crystallised if its cations' strongest Bragg peak is over half a perfect crystal's. Glassy ones have 0.15 to 0.4 of it, and some lie between.", "The hybrid's gaps of these glasses can miss those of real films by about 2 eV either way. Silica's is 9.9 eV against a measured 8.9 (Afanas'ev and Stesmans, 2000), and MgO's barriers on GaN are 2.3 eV for holes and 0.1 for electrons, against a measured 1.2 and 2.8 (Supardan and colleagues, 2019)."], "quench_ps": 13.8, "partly_crystallised": false, "strongest_bragg_peak_of_the_cations": 0.239, "barriers_ev": {"electrons": 0.637, "holes": 1.123}, "r2scan_gap_at_one_k_point_ev": 2.063, "largest_force_left_ev_angstrom": 0.06, "structure_from_learned_potential": {"lattice_angstrom": [[9.567, 5.524, 0.0], [-9.567, 5.524, 0.0], [0.0, 0.0, 59.916]], "sites_fractional": [["Ga", 0.0035, 0.5006, 0.4668], ["Ga", 0.1722, 0.8359, 0.4682], ["Ga", 0.002, 0.9972, 0.47], ["Ga", 0.1621, 0.3225, 0.4704], ["Ga", 0.3246, 0.6583, 0.4666], ["Ga", 0.345, 0.168, 0.4692], ["Ga", 0.4974, 0.5085, 0.4695], ["Ga", 0.6835, 0.8391, 0.4679], ["Ga", 0.5025, 0.9941, 0.4693], ["Ga", 0.6684, 0.3443, 0.4685], ["Ga", 0.8343, 0.6594, 0.4619], ["Ga", 0.8307, 0.1725, 0.4694], ["N", 0.1669, 0.669, 0.4564], ["N", 0.3393, 0.9992, 0.4576], ["N", 0.1712, 0.1602, 0.4586], ["N", 0.326, 0.4925, 0.4576], ["N", 0.5043, 0.8253, 0.4582], ["N", 0.5005, 0.3423, 0.4579], ["N", 0.6697, 0.6665, 0.4572], ["N", 0.841, 0.0084, 0.4579], ["N", 0.6617, 0.1695, 0.4584], ["N", 0.8385, 0.4972, 0.4553], ["N", 0.0012, 0.8309, 0.4576], ["N", 0.0019, 0.3328, 0.4578], ["Ga", 0.1666, 0.6672, 0.4243], ["Ga", 0.3349, 0.0006, 0.4252], ["Ga", 0.1678, 0.1662, 0.4258], ["Ga", 0.3317, 0.4978, 0.4252], ["Ga", 0.5005, 0.8326, 0.4253], ["Ga", 0.4996, 0.3344, 0.4254], ["Ga", 0.6647, 0.6662, 0.4242], ["Ga", 0.8351, 0.002, 0.4253], ["Ga", 0.6658, 0.1668, 0.4256], ["Ga", 0.8337, 0.4977, 0.4233], ["Ga", 0.0023, 0.8355, 0.4245], ["Ga", 0.0007, 0.3325, 0.4253], ["N", 0.0, 0.5, 0.4143], ["N", 0.1667, 0.8333, 0.4143], ["N", 0.0, 0.0, 0.4143], ["N", 0.1667, 0.3333, 0.4143], ["N", 0.3333, 0.6667, 0.4143], ["N", 0.3333, 0.1667, 0.4143], ["N", 0.5, 0.5, 0.4143], ["N", 0.6667, 0.8333, 0.4143], ["N", 0.5, 0.0, 0.4143], ["N", 0.6667, 0.3333, 0.4143], ["N", 0.8333, 0.6667, 0.4143], ["N", 0.8333, 0.1667, 0.4143], ["Ga", 0.0, 0.5, 0.3816], ["Ga", 0.1667, 0.8333, 0.3816], ["Ga", 0.0, 0.0, 0.3816], ["Ga", 0.1667, 0.3333, 0.3816], ["Ga", 0.3333, 0.6667, 0.3816], ["Ga", 0.3333, 0.1667, 0.3816], ["Ga", 0.5, 0.5, 0.3816], ["Ga", 0.6667, 0.8333, 0.3816], ["Ga", 0.5, 0.0, 0.3816], ["Ga", 0.6667, 0.3333, 0.3816], ["Ga", 0.8333, 0.6667, 0.3816], ["Ga", 0.8333, 0.1667, 0.3816], ["N", 0.1667, 0.6667, 0.3709], ["N", 0.3333, 1.0, 0.3709], ["N", 0.1667, 0.1667, 0.3709], ["N", 0.3333, 0.5, 0.3709], ["N", 0.5, 0.8333, 0.3709], ["N", 0.5, 0.3333, 0.3709], ["N", 0.6667, 0.6667, 0.3709], ["N", 0.8333, 1.0, 0.3709], ["N", 0.6667, 0.1667, 0.3709], ["N", 0.8333, 0.5, 0.3709], ["N", 0.0, 0.8333, 0.3709], ["N", 1.0, 0.3333, 0.3709], ["Ga", 0.1667, 0.6667, 0.3382], ["Ga", 0.3333, 1.0, 0.3382], ["Ga", 0.1667, 0.1667, 0.3382], ["Ga", 0.3333, 0.5, 0.3382], ["Ga", 0.5, 0.8333, 0.3382], ["Ga", 0.5, 0.3333, 0.3382], ["Ga", 0.6667, 0.6667, 0.3382], ["Ga", 0.8333, 1.0, 0.3382], ["Ga", 0.6667, 0.1667, 0.3382], ["Ga", 0.8333, 0.5, 0.3382], ["Ga", 0.0, 0.8333, 0.3382], ["Ga", 1.0, 0.3333, 0.3382], ["N", 0.0, 0.5, 0.3276], ["N", 0.1667, 0.8333, 0.3276], ["N", 0.0, 0.0, 0.3276], ["N", 0.1667, 0.3333, 0.3276], ["N", 0.3333, 0.6667, 0.3276], ["N", 0.3333, 0.1667, 0.3276], ["N", 0.5, 0.5, 0.3276], ["N", 0.6667, 0.8333, 0.3276], ["N", 0.5, 0.0, 0.3276], ["N", 0.6667, 0.3333, 0.3276], ["N", 0.8333, 0.6667, 0.3276], ["N", 0.8333, 0.1667, 0.3276], ["Ga", 0.0, 0.5, 0.2949], ["Ga", 0.1667, 0.8333, 0.2949], ["Ga", 0.0, 0.0, 0.2949], ["Ga", 0.1667, 0.3333, 0.2949], ["Ga", 0.3333, 0.6667, 0.2949], ["Ga", 0.3333, 0.1667, 0.2949], ["Ga", 0.5, 0.5, 0.2949], ["Ga", 0.6667, 0.8333, 0.2949], ["Ga", 0.5, 0.0, 0.2949], ["Ga", 0.6667, 0.3333, 0.2949], ["Ga", 0.8333, 0.6667, 0.2949], ["Ga", 0.8333, 0.1667, 0.2949], ["N", 0.1667, 0.6667, 0.2842], ["N", 0.3333, 1.0, 0.2842], ["N", 0.1667, 0.1667, 0.2842], ["N", 0.3333, 0.5, 0.2842], ["N", 0.5, 0.8333, 0.2842], ["N", 0.5, 0.3333, 0.2842], ["N", 0.6667, 0.6667, 0.2842], ["N", 0.8333, 1.0, 0.2842], ["N", 0.6667, 0.1667, 0.2842], ["N", 0.8333, 0.5, 0.2842], ["N", 0.0, 0.8333, 0.2842], ["N", 1.0, 0.3333, 0.2842], ["H", 0.3333, 1.0, 0.2672], ["H", 0.1667, 0.1667, 0.2672], ["H", 0.3333, 0.5, 0.2672], ["H", 0.5, 0.8333, 0.2672], ["H", 0.6667, 0.6667, 0.2672], ["H", 0.6667, 0.1667, 0.2672], ["H", 0.8333, 0.5, 0.2672], ["H", 0.0, 0.8333, 0.2672], ["H", 1.0, 0.3333, 0.2672], ["Ga", 0.9959, 0.4969, 0.9988], ["Ga", 0.165, 0.829, 0.0084], ["Ga", 0.004, 0.0022, 0.9987], ["Ga", 0.1652, 0.3366, 0.0005], ["Ga", 0.335, 0.6665, 0.9995], ["Ga", 0.3322, 0.1683, 0.9997], ["Ga", 0.5032, 0.5017, 0.0003], ["Ga", 0.6707, 0.8334, 0.9994], ["Ga", 0.4914, 0.9956, 0.9986], ["Ga", 0.663, 0.3304, 0.9977], ["Ga", 0.8378, 0.6684, 0.9983], ["Ga", 0.8311, 0.1643, 0.9994], ["N", 0.1651, 0.6615, 0.0113], ["N", 0.3306, 0.0002, 0.0115], ["N", 0.1667, 0.1688, 0.0108], ["N", 0.3354, 0.5013, 0.0111], ["N", 0.5011, 0.8342, 0.0102], ["N", 0.4999, 0.3319, 0.0105], ["N", 0.6714, 0.6677, 0.0106], ["N", 0.8369, 0.0002, 0.0105], ["N", 0.6611, 0.1631, 0.0097], ["N", 0.8304, 0.498, 0.0097], ["N", 0.9997, 0.8342, 0.0113], ["N", 0.9961, 0.3325, 0.0109], ["Ga", 0.1664, 0.6624, 0.0442], ["Ga", 0.3363, 0.0032, 0.0442], ["Ga", 0.1666, 0.1669, 0.043], ["Ga", 0.334, 0.4999, 0.0432], ["Ga", 0.5007, 0.8337, 0.0427], ["Ga", 0.5009, 0.3336, 0.0429], ["Ga", 0.6673, 0.667, 0.0429], ["Ga", 0.8338, 0.0003, 0.0429], ["Ga", 0.6663, 0.1669, 0.0424], ["Ga", 0.8325, 0.4994, 0.0424], ["Ga", 0.9965, 0.8335, 0.0441], ["Ga", 0.9991, 0.3328, 0.0431], ["N", 0.0, 0.5, 0.054], ["N", 0.1667, 0.8333, 0.054], ["N", 0.0, 0.0, 0.054], ["N", 0.1667, 0.3333, 0.054], ["N", 0.3333, 0.6667, 0.054], ["N", 0.3333, 0.1667, 0.054], ["N", 0.5, 0.5, 0.054], ["N", 0.6667, 0.8333, 0.054], ["N", 0.5, 0.0, 0.054], ["N", 0.6667, 0.3333, 0.054], ["N", 0.8333, 0.6667, 0.054], ["N", 0.8333, 0.1667, 0.054], ["Ga", 0.0, 0.5, 0.0867], ["Ga", 0.1667, 0.8333, 0.0867], ["Ga", 0.0, 0.0, 0.0867], ["Ga", 0.1667, 0.3333, 0.0867], ["Ga", 0.3333, 0.6667, 0.0867], ["Ga", 0.3333, 0.1667, 0.0867], ["Ga", 0.5, 0.5, 0.0867], ["Ga", 0.6667, 0.8333, 0.0867], ["Ga", 0.5, 0.0, 0.0867], ["Ga", 0.6667, 0.3333, 0.0867], ["Ga", 0.8333, 0.6667, 0.0867], ["Ga", 0.8333, 0.1667, 0.0867], ["N", 0.1667, 0.6667, 0.0974], ["N", 0.3333, 1.0, 0.0974], ["N", 0.1667, 0.1667, 0.0974], ["N", 0.3333, 0.5, 0.0974], ["N", 0.5, 0.8333, 0.0974], ["N", 0.5, 0.3333, 0.0974], ["N", 0.6667, 0.6667, 0.0974], ["N", 0.8333, 1.0, 0.0974], ["N", 0.6667, 0.1667, 0.0974], ["N", 0.8333, 0.5, 0.0974], ["N", 0.0, 0.8333, 0.0974], ["N", 1.0, 0.3333, 0.0974], ["Ga", 0.1667, 0.6667, 0.13], ["Ga", 0.3333, 1.0, 0.13], ["Ga", 0.1667, 0.1667, 0.13], ["Ga", 0.3333, 0.5, 0.13], ["Ga", 0.5, 0.8333, 0.13], ["Ga", 0.5, 0.3333, 0.13], ["Ga", 0.6667, 0.6667, 0.13], ["Ga", 0.8333, 1.0, 0.13], ["Ga", 0.6667, 0.1667, 0.13], ["Ga", 0.8333, 0.5, 0.13], ["Ga", 0.0, 0.8333, 0.13], ["Ga", 1.0, 0.3333, 0.13], ["N", 0.0, 0.5, 0.1407], ["N", 0.1667, 0.8333, 0.1407], ["N", 0.0, 0.0, 0.1407], ["N", 0.1667, 0.3333, 0.1407], ["N", 0.3333, 0.6667, 0.1407], ["N", 0.3333, 0.1667, 0.1407], ["N", 0.5, 0.5, 0.1407], ["N", 0.6667, 0.8333, 0.1407], ["N", 0.5, 0.0, 0.1407], ["N", 0.6667, 0.3333, 0.1407], ["N", 0.8333, 0.6667, 0.1407], ["N", 0.8333, 0.1667, 0.1407], ["Ga", 0.0, 0.5, 0.1734], ["Ga", 0.1667, 0.8333, 0.1734], ["Ga", 0.0, 0.0, 0.1734], ["Ga", 0.1667, 0.3333, 0.1734], ["Ga", 0.3333, 0.6667, 0.1734], ["Ga", 0.3333, 0.1667, 0.1734], ["Ga", 0.5, 0.5, 0.1734], ["Ga", 0.6667, 0.8333, 0.1734], ["Ga", 0.5, 0.0, 0.1734], ["Ga", 0.6667, 0.3333, 0.1734], ["Ga", 0.8333, 0.6667, 0.1734], ["Ga", 0.8333, 0.1667, 0.1734], ["N", 0.1667, 0.6667, 0.1841], ["N", 0.3333, 1.0, 0.1841], ["N", 0.1667, 0.1667, 0.1841], ["N", 0.3333, 0.5, 0.1841], ["N", 0.5, 0.8333, 0.1841], ["N", 0.5, 0.3333, 0.1841], ["N", 0.6667, 0.6667, 0.1841], ["N", 0.8333, 1.0, 0.1841], ["N", 0.6667, 0.1667, 0.1841], ["N", 0.8333, 0.5, 0.1841], ["N", 0.0, 0.8333, 0.1841], ["N", 1.0, 0.3333, 0.1841], ["H", 0.3333, 1.0, 0.2011], ["H", 0.1667, 0.1667, 0.2011], ["H", 0.3333, 0.5, 0.2011], ["H", 0.5, 0.8333, 0.2011], ["H", 0.6667, 0.6667, 0.2011], ["H", 0.6667, 0.1667, 0.2011], ["H", 0.8333, 0.5, 0.2011], ["H", 0.0, 0.8333, 0.2011], ["H", 1.0, 0.3333, 0.2011], ["O", 0.6329, 0.6161, 0.6154], ["O", 0.8166, 0.1906, 0.4991], ["Ca", 0.0883, 0.0383, 0.6154], ["O", 0.2036, 0.7398, 0.6617], ["O", 0.1597, 0.5471, 0.5407], ["Ca", 0.1598, 0.7065, 0.6191], ["Ca", 0.4742, 0.7084, 0.6177], ["Hf", 0.1642, 0.521, 0.9486], ["O", 0.7559, 0.723, 0.553], ["O", 0.0953, 0.0846, 0.5479], ["Ca", 0.1976, 0.4409, 0.9011], ["O", 0.9558, 0.9591, 0.6629], ["O", 0.0261, 0.997, 0.9685], ["O", 0.9365, 0.0186, 0.9207], ["Ca", 0.7137, 0.0129, 0.6107], ["Ca", 0.8153, 0.7385, 0.5909], ["Ca", 0.1392, 0.2044, 0.6681], ["Ca", 0.1304, 0.8889, 0.5644], ["O", 0.6577, 0.3292, 0.9666], ["O", 0.4868, 0.5534, 0.4995], ["O", 0.183, 0.8423, 0.4988], ["O", 0.6777, 0.8339, 0.969], ["O", 0.6628, 0.1458, 0.9263], ["O", 0.1841, 0.6555, 0.9253], ["O", 0.9677, 0.7744, 0.6247], ["Hf", 0.0764, 0.3635, 0.6152], ["Ca", 0.3269, 0.6406, 0.5702], ["O", 0.9808, 0.4705, 0.6326], ["Ca", 0.7809, 0.7753, 0.6422], ["O", 0.2487, 0.5546, 0.6066], ["Ca", 0.2997, 0.2008, 0.567], ["O", 0.4105, 0.4049, 0.5479], ["Ca", 0.5137, 0.0898, 0.5257], ["O", 0.06, 0.9553, 0.8681], ["Ca", 0.8437, 0.8424, 0.9465], ["O", 0.6473, 0.3164, 0.5413], ["Ca", 0.0106, 0.5513, 0.5683], ["O", 0.9021, 0.1797, 0.6302], ["O", 0.2649, 0.0438, 0.5948], ["Ca", 0.4089, 0.9452, 0.5848], ["O", 0.3015, 0.6504, 0.4982], ["Ca", 0.8321, 0.3227, 0.9469], ["O", 0.2272, 0.2727, 0.8821], ["Ca", 0.4471, 0.1112, 0.6238], ["Ca", 0.5144, 0.377, 0.5157], ["Ca", 0.4867, 0.1513, 0.945], ["O", 0.6627, 0.6582, 0.9247], ["Ca", 0.4556, 0.2219, 0.67], ["O", 0.2633, 0.1184, 0.6456], ["O", 0.9746, 0.3465, 0.586], ["Hf", 0.5795, 0.702, 0.897], ["Ca", 0.7992, 0.2823, 0.6505], ["O", 0.3279, 0.1546, 0.9692], ["O", 0.144, 0.2874, 0.5004], ["Ca", 0.693, 0.5263, 0.951], ["Ca", 0.112, 0.8838, 0.6571], ["O", 0.3178, 0.2762, 0.7626], ["Hf", 0.5067, 0.7682, 0.5079], ["O", 0.8687, 0.6889, 0.9683], ["O", 0.3207, 0.6602, 0.9693], ["Ca", 0.3901, 0.3205, 0.7954], ["O", 0.5316, 0.8215, 0.5863], ["O", 0.4796, 0.7616, 0.5391], ["O", 0.5688, 0.344, 0.6387], ["Ca", 0.4972, 0.6698, 0.9489], ["Ca", 0.3486, 0.8453, 0.913], ["Ca", 0.28, 0.4554, 0.5229], ["Ca", 0.1154, 0.5015, 0.6642], ["Ca", 0.8418, 0.7923, 0.8685], ["O", 0.6371, 0.5958, 0.8751], ["O", 0.6389, 0.8648, 0.6442], ["O", 0.0142, 0.7034, 0.5371], ["O", 0.5506, 0.8395, 0.9198], ["O", 0.8236, 0.1552, 0.969], ["O", 0.6107, 0.137, 0.5986], ["Ca", 0.987, 0.1558, 0.5725], ["Ca", 0.8182, 0.0494, 0.6642], ["O", 0.2777, 0.0053, 0.9243], ["O", 0.5765, 0.1098, 0.662], ["O", 0.3167, 0.4882, 0.9319], ["O", 0.0038, 0.5295, 0.4973], ["O", 0.3931, 0.1714, 0.4991], ["Ca", 0.6844, 0.8803, 0.5592], ["Ca", 0.1952, 0.0351, 0.5174], ["O", 0.0041, 0.4996, 0.9684], ["O", 0.507, 0.9451, 0.499], ["O", 0.1913, 0.7427, 0.5802], ["O", 0.8021, 0.5091, 0.5836], ["Ca", 0.331, 0.337, 0.9535], ["O", 0.3047, 0.2363, 0.6953], ["Ca", 0.6368, 0.4942, 0.5604], ["O", 0.7034, 0.4344, 0.4956], ["Ca", 0.4452, 0.8805, 0.6574], ["O", 0.5125, 0.5043, 0.9697], ["O", 0.173, 0.2581, 0.6009], ["O", 0.2164, 0.3944, 0.6449], ["Ca", 0.2487, 0.238, 0.7293], ["O", 0.7041, 0.8329, 0.4991], ["O", 0.1641, 0.3479, 0.9701], ["Ca", 0.1573, 0.1548, 0.8513], ["Ca", 0.4207, 0.4482, 0.863], ["Ca", 0.7478, 0.2624, 0.5724], ["O", 0.3879, 0.878, 0.6227], ["Ca", 0.7615, 0.0425, 0.9053], ["Ca", 0.0019, 0.1667, 0.9502], ["Hf", 0.1406, 0.6708, 0.5169], ["O", 0.8004, 0.1143, 0.5503], ["O", 0.3317, 0.0208, 0.5472], ["O", 0.3895, 0.6043, 0.8833], ["Ca", 0.629, 0.9837, 0.9526], ["Ca", 0.1329, 0.0578, 0.9016], ["Ca", 0.188, 0.9327, 0.9579], ["Ca", 0.9399, 0.1166, 0.5183], ["Ca", 0.3757, 0.367, 0.6259], ["O", 0.4476, 0.9785, 0.9686], ["Ca", 0.7633, 0.4944, 0.6196], ["Ca", 0.8235, 0.3652, 0.5168], ["O", 0.8736, 0.9599, 0.5937], ["Ca", 0.8519, 0.7576, 0.5193], ["O", 0.3304, 0.3104, 0.8297], ["O", 0.9555, 0.276, 0.6757], ["O", 0.7139, 0.8752, 0.8808], ["O", 0.0238, 0.35, 0.929], ["O", 0.9894, 0.963, 0.5]]}, "structure_after_r2scan": {"lattice_angstrom": [[9.567, 5.524, 0.0], [-9.567, 5.524, 0.0], [0.0, 0.0, 59.916]], "sites_fractional": [["Ga", 0.0007, 0.5011, 0.4672], ["Ga", 0.1709, 0.8375, 0.4682], ["Ga", 0.9994, 0.998, 0.4697], ["Ga", 0.1609, 0.324, 0.4706], ["Ga", 0.3218, 0.6588, 0.467], ["Ga", 0.343, 0.1692, 0.4692], ["Ga", 0.4961, 0.5111, 0.4695], ["Ga", 0.6809, 0.8403, 0.4682], ["Ga", 0.5007, 0.9958, 0.4694], ["Ga", 0.666, 0.3436, 0.4684], ["Ga", 0.8331, 0.6602, 0.4623], ["Ga", 0.8295, 0.1736, 0.4691], ["N", 0.1644, 0.6696, 0.4567], ["N", 0.3381, 0.0007, 0.4576], ["N", 0.1694, 0.1616, 0.4587], ["N", 0.3246, 0.4942, 0.4577], ["N", 0.5017, 0.8264, 0.4585], ["N", 0.4988, 0.3435, 0.458], ["N", 0.669, 0.6684, 0.4574], ["N", 0.8386, 0.0086, 0.4578], ["N", 0.66, 0.1696, 0.4582], ["N", 0.8363, 0.4976, 0.4554], ["N", 0.9999, 0.832, 0.4576], ["N", 0.0013, 0.3346, 0.4578], ["Ga", 0.1662, 0.6672, 0.4245], ["Ga", 0.3348, 0.0009, 0.4253], ["Ga", 0.1676, 0.1666, 0.4259], ["Ga", 0.3313, 0.498, 0.4253], ["Ga", 0.5001, 0.8327, 0.4254], ["Ga", 0.4993, 0.3346, 0.4254], ["Ga", 0.6647, 0.6664, 0.4244], ["Ga", 0.8347, 0.0021, 0.4253], ["Ga", 0.6655, 0.1668, 0.4255], ["Ga", 0.8337, 0.4978, 0.4235], ["Ga", 0.002, 0.8354, 0.4246], ["Ga", 0.0008, 0.333, 0.4254], ["N", 0.0, 0.5, 0.4143], ["N", 0.1667, 0.8333, 0.4143], ["N", 0.0, 0.0, 0.4143], ["N", 0.1667, 0.3333, 0.4143], ["N", 0.3333, 0.6667, 0.4143], ["N", 0.3333, 0.1667, 0.4143], ["N", 0.5, 0.5, 0.4143], ["N", 0.6667, 0.8333, 0.4143], ["N", 0.5, 0.0, 0.4143], ["N", 0.6667, 0.3333, 0.4143], ["N", 0.8333, 0.6667, 0.4143], ["N", 0.8333, 0.1667, 0.4143], ["Ga", 0.0, 0.5, 0.3816], ["Ga", 0.1667, 0.8333, 0.3816], ["Ga", 0.0, 0.0, 0.3816], ["Ga", 0.1667, 0.3333, 0.3816], ["Ga", 0.3333, 0.6667, 0.3816], ["Ga", 0.3333, 0.1667, 0.3816], ["Ga", 0.5, 0.5, 0.3816], ["Ga", 0.6667, 0.8333, 0.3816], ["Ga", 0.5, 0.0, 0.3816], ["Ga", 0.6667, 0.3333, 0.3816], ["Ga", 0.8333, 0.6667, 0.3816], ["Ga", 0.8333, 0.1667, 0.3816], ["N", 0.1667, 0.6667, 0.3709], ["N", 0.3333, 1.0, 0.3709], ["N", 0.1667, 0.1667, 0.3709], ["N", 0.3333, 0.5, 0.3709], ["N", 0.5, 0.8333, 0.3709], ["N", 0.5, 0.3333, 0.3709], ["N", 0.6667, 0.6667, 0.3709], ["N", 0.8333, 1.0, 0.3709], ["N", 0.6667, 0.1667, 0.3709], ["N", 0.8333, 0.5, 0.3709], ["N", 0.0, 0.8333, 0.3709], ["N", 1.0, 0.3333, 0.3709], ["Ga", 0.1667, 0.6667, 0.3382], ["Ga", 0.3333, 1.0, 0.3382], ["Ga", 0.1667, 0.1667, 0.3382], ["Ga", 0.3333, 0.5, 0.3382], ["Ga", 0.5, 0.8333, 0.3382], ["Ga", 0.5, 0.3333, 0.3382], ["Ga", 0.6667, 0.6667, 0.3382], ["Ga", 0.8333, 1.0, 0.3382], ["Ga", 0.6667, 0.1667, 0.3382], ["Ga", 0.8333, 0.5, 0.3382], ["Ga", 0.0, 0.8333, 0.3382], ["Ga", 1.0, 0.3333, 0.3382], ["N", 0.0, 0.5, 0.3276], ["N", 0.1667, 0.8333, 0.3276], ["N", 0.0, 0.0, 0.3276], ["N", 0.1667, 0.3333, 0.3276], ["N", 0.3333, 0.6667, 0.3276], ["N", 0.3333, 0.1667, 0.3276], ["N", 0.5, 0.5, 0.3276], ["N", 0.6667, 0.8333, 0.3276], ["N", 0.5, 0.0, 0.3276], ["N", 0.6667, 0.3333, 0.3276], ["N", 0.8333, 0.6667, 0.3276], ["N", 0.8333, 0.1667, 0.3276], ["Ga", 0.0, 0.5, 0.2949], ["Ga", 0.1667, 0.8333, 0.2949], ["Ga", 0.0, 0.0, 0.2949], ["Ga", 0.1667, 0.3333, 0.2949], ["Ga", 0.3333, 0.6667, 0.2949], ["Ga", 0.3333, 0.1667, 0.2949], ["Ga", 0.5, 0.5, 0.2949], ["Ga", 0.6667, 0.8333, 0.2949], ["Ga", 0.5, 0.0, 0.2949], ["Ga", 0.6667, 0.3333, 0.2949], ["Ga", 0.8333, 0.6667, 0.2949], ["Ga", 0.8333, 0.1667, 0.2949], ["N", 0.1667, 0.6667, 0.2842], ["N", 0.3333, 1.0, 0.2842], ["N", 0.1667, 0.1667, 0.2842], ["N", 0.3333, 0.5, 0.2842], ["N", 0.5, 0.8333, 0.2842], ["N", 0.5, 0.3333, 0.2842], ["N", 0.6667, 0.6667, 0.2842], ["N", 0.8333, 1.0, 0.2842], ["N", 0.6667, 0.1667, 0.2842], ["N", 0.8333, 0.5, 0.2842], ["N", 0.0, 0.8333, 0.2842], ["N", 1.0, 0.3333, 0.2842], ["H", 0.3333, 1.0, 0.2672], ["H", 0.1667, 0.1667, 0.2672], ["H", 0.3333, 0.5, 0.2672], ["H", 0.5, 0.8333, 0.2672], ["H", 0.6667, 0.6667, 0.2672], ["H", 0.6667, 0.1667, 0.2672], ["H", 0.8333, 0.5, 0.2672], ["H", 0.0, 0.8333, 0.2672], ["H", 1.0, 0.3333, 0.2672], ["Ga", 0.9963, 0.4974, 0.9989], ["Ga", 0.1651, 0.8294, 0.0085], ["Ga", 0.0039, 0.0024, 0.9991], ["Ga", 0.1656, 0.3371, 0.0008], ["Ga", 0.3353, 0.667, 0.9994], ["Ga", 0.3328, 0.169, 0.9999], ["Ga", 0.5041, 0.5026, 0.0004], ["Ga", 0.671, 0.8337, 0.9995], ["Ga", 0.4916, 0.9962, 0.9987], ["Ga", 0.6635, 0.3311, 0.9978], ["Ga", 0.8379, 0.6688, 0.9986], ["Ga", 0.8314, 0.1647, 0.9996], ["N", 0.1656, 0.662, 0.0111], ["N", 0.3309, 0.0008, 0.0115], ["N", 0.1673, 0.1695, 0.0108], ["N", 0.3361, 0.5022, 0.011], ["N", 0.5014, 0.8345, 0.0101], ["N", 0.5006, 0.3328, 0.0105], ["N", 0.6718, 0.6684, 0.0107], ["N", 0.8369, 0.0006, 0.0105], ["N", 0.6616, 0.1637, 0.0097], ["N", 0.8311, 0.4984, 0.0098], ["N", 0.9998, 0.8344, 0.0114], ["N", 0.9966, 0.333, 0.0109], ["Ga", 0.1664, 0.6623, 0.0441], ["Ga", 0.3364, 0.0033, 0.0442], ["Ga", 0.1666, 0.1671, 0.0431], ["Ga", 0.3341, 0.5001, 0.0432], ["Ga", 0.5008, 0.8338, 0.0427], ["Ga", 0.501, 0.3338, 0.0429], ["Ga", 0.6673, 0.6671, 0.043], ["Ga", 0.8337, 0.0003, 0.0429], ["Ga", 0.6663, 0.167, 0.0424], ["Ga", 0.8324, 0.4993, 0.0424], ["Ga", 0.9964, 0.8335, 0.0441], ["Ga", 0.9991, 0.3328, 0.0431], ["N", 0.0, 0.5, 0.054], ["N", 0.1667, 0.8333, 0.054], ["N", 0.0, 0.0, 0.054], ["N", 0.1667, 0.3333, 0.054], ["N", 0.3333, 0.6667, 0.054], ["N", 0.3333, 0.1667, 0.054], ["N", 0.5, 0.5, 0.054], ["N", 0.6667, 0.8333, 0.054], ["N", 0.5, 0.0, 0.054], ["N", 0.6667, 0.3333, 0.054], ["N", 0.8333, 0.6667, 0.054], ["N", 0.8333, 0.1667, 0.054], ["Ga", 0.0, 0.5, 0.0867], ["Ga", 0.1667, 0.8333, 0.0867], ["Ga", 0.0, 0.0, 0.0867], ["Ga", 0.1667, 0.3333, 0.0867], ["Ga", 0.3333, 0.6667, 0.0867], ["Ga", 0.3333, 0.1667, 0.0867], ["Ga", 0.5, 0.5, 0.0867], ["Ga", 0.6667, 0.8333, 0.0867], ["Ga", 0.5, 0.0, 0.0867], ["Ga", 0.6667, 0.3333, 0.0867], ["Ga", 0.8333, 0.6667, 0.0867], ["Ga", 0.8333, 0.1667, 0.0867], ["N", 0.1667, 0.6667, 0.0974], ["N", 0.3333, 1.0, 0.0974], ["N", 0.1667, 0.1667, 0.0974], ["N", 0.3333, 0.5, 0.0974], ["N", 0.5, 0.8333, 0.0974], ["N", 0.5, 0.3333, 0.0974], ["N", 0.6667, 0.6667, 0.0974], ["N", 0.8333, 1.0, 0.0974], ["N", 0.6667, 0.1667, 0.0974], ["N", 0.8333, 0.5, 0.0974], ["N", 0.0, 0.8333, 0.0974], ["N", 1.0, 0.3333, 0.0974], ["Ga", 0.1667, 0.6667, 0.13], ["Ga", 0.3333, 1.0, 0.13], ["Ga", 0.1667, 0.1667, 0.13], ["Ga", 0.3333, 0.5, 0.13], ["Ga", 0.5, 0.8333, 0.13], ["Ga", 0.5, 0.3333, 0.13], ["Ga", 0.6667, 0.6667, 0.13], ["Ga", 0.8333, 1.0, 0.13], ["Ga", 0.6667, 0.1667, 0.13], ["Ga", 0.8333, 0.5, 0.13], ["Ga", 0.0, 0.8333, 0.13], ["Ga", 1.0, 0.3333, 0.13], ["N", 0.0, 0.5, 0.1407], ["N", 0.1667, 0.8333, 0.1407], ["N", 0.0, 0.0, 0.1407], ["N", 0.1667, 0.3333, 0.1407], ["N", 0.3333, 0.6667, 0.1407], ["N", 0.3333, 0.1667, 0.1407], ["N", 0.5, 0.5, 0.1407], ["N", 0.6667, 0.8333, 0.1407], ["N", 0.5, 0.0, 0.1407], ["N", 0.6667, 0.3333, 0.1407], ["N", 0.8333, 0.6667, 0.1407], ["N", 0.8333, 0.1667, 0.1407], ["Ga", 0.0, 0.5, 0.1734], ["Ga", 0.1667, 0.8333, 0.1734], ["Ga", 0.0, 0.0, 0.1734], ["Ga", 0.1667, 0.3333, 0.1734], ["Ga", 0.3333, 0.6667, 0.1734], ["Ga", 0.3333, 0.1667, 0.1734], ["Ga", 0.5, 0.5, 0.1734], ["Ga", 0.6667, 0.8333, 0.1734], ["Ga", 0.5, 0.0, 0.1734], ["Ga", 0.6667, 0.3333, 0.1734], ["Ga", 0.8333, 0.6667, 0.1734], ["Ga", 0.8333, 0.1667, 0.1734], ["N", 0.1667, 0.6667, 0.1841], ["N", 0.3333, 1.0, 0.1841], ["N", 0.1667, 0.1667, 0.1841], ["N", 0.3333, 0.5, 0.1841], ["N", 0.5, 0.8333, 0.1841], ["N", 0.5, 0.3333, 0.1841], ["N", 0.6667, 0.6667, 0.1841], ["N", 0.8333, 1.0, 0.1841], ["N", 0.6667, 0.1667, 0.1841], ["N", 0.8333, 0.5, 0.1841], ["N", 0.0, 0.8333, 0.1841], ["N", 1.0, 0.3333, 0.1841], ["H", 0.3333, 1.0, 0.2011], ["H", 0.1667, 0.1667, 0.2011], ["H", 0.3333, 0.5, 0.2011], ["H", 0.5, 0.8333, 0.2011], ["H", 0.6667, 0.6667, 0.2011], ["H", 0.6667, 0.1667, 0.2011], ["H", 0.8333, 0.5, 0.2011], ["H", 0.0, 0.8333, 0.2011], ["H", 1.0, 0.3333, 0.2011], ["O", 0.6198, 0.6394, 0.616], ["O", 0.8163, 0.1936, 0.4987], ["Ca", 0.0708, 0.0518, 0.6151], ["O", 0.1814, 0.7556, 0.6624], ["O", 0.1486, 0.5549, 0.5412], ["Ca", 0.14, 0.7211, 0.6193], ["Ca", 0.4554, 0.7243, 0.6181], ["Hf", 0.1646, 0.5191, 0.9487], ["O", 0.7482, 0.7406, 0.5535], ["O", 0.0821, 0.0917, 0.5479], ["Ca", 0.1979, 0.4485, 0.9015], ["O", 0.9333, 0.9756, 0.6642], ["O", 0.0257, 0.9967, 0.9689], ["O", 0.9401, 0.0203, 0.9211], ["Ca", 0.6931, 0.0275, 0.6111], ["Ca", 0.8011, 0.7568, 0.5917], ["Ca", 0.1157, 0.219, 0.6687], ["Ca", 0.1132, 0.8995, 0.5639], ["O", 0.6585, 0.3294, 0.9668], ["O", 0.4829, 0.5589, 0.4994], ["O", 0.1803, 0.8471, 0.4988], ["O", 0.6779, 0.8341, 0.969], ["O", 0.6646, 0.1472, 0.9266], ["O", 0.1845, 0.6473, 0.9241], ["O", 0.9499, 0.7947, 0.6254], ["Hf", 0.0543, 0.378, 0.6157], ["Ca", 0.3108, 0.6557, 0.5707], ["O", 0.9598, 0.4865, 0.6328], ["Ca", 0.7612, 0.7949, 0.6428], ["O", 0.231, 0.5687, 0.6073], ["Ca", 0.2906, 0.2085, 0.5661], ["O", 0.403, 0.4114, 0.5474], ["Ca", 0.5042, 0.0946, 0.5261], ["O", 0.0604, 0.9643, 0.868], ["Ca", 0.8448, 0.8426, 0.9467], ["O", 0.6383, 0.3271, 0.5417], ["Ca", 0.9936, 0.5647, 0.5681], ["O", 0.8776, 0.1947, 0.6307], ["O", 0.2476, 0.0581, 0.5949], ["Ca", 0.3904, 0.9597, 0.5853], ["O", 0.2948, 0.6538, 0.4985], ["Ca", 0.8324, 0.3224, 0.9472], ["O", 0.2256, 0.2788, 0.8824], ["Ca", 0.4288, 0.1275, 0.6244], ["Ca", 0.5081, 0.3806, 0.5155], ["Ca", 0.4874, 0.1519, 0.9451], ["O", 0.6641, 0.6594, 0.9247], ["Ca", 0.4334, 0.2408, 0.6702], ["O", 0.2412, 0.1358, 0.646], ["O", 0.9573, 0.3615, 0.5861], ["Hf", 0.583, 0.7088, 0.8973], ["Ca", 0.7728, 0.2971, 0.6501], ["O", 0.3289, 0.1558, 0.9694], ["O", 0.1434, 0.2927, 0.5007], ["Ca", 0.6946, 0.5268, 0.9508], ["Ca", 0.0901, 0.8998, 0.6576], ["O", 0.3116, 0.3085, 0.7632], ["Hf", 0.5, 0.7727, 0.5082], ["O", 0.8677, 0.6888, 0.9685], ["O", 0.3212, 0.6604, 0.9692], ["Ca", 0.3724, 0.3548, 0.7964], ["O", 0.5132, 0.8378, 0.5864], ["O", 0.4694, 0.7663, 0.5393], ["O", 0.5474, 0.3605, 0.6389], ["Ca", 0.4983, 0.6693, 0.9488], ["Ca", 0.3486, 0.8436, 0.9134], ["Ca", 0.2738, 0.464, 0.5233], ["Ca", 0.0892, 0.516, 0.6645], ["Ca", 0.845, 0.7976, 0.869], ["O", 0.6403, 0.6033, 0.8751], ["O", 0.6179, 0.8822, 0.6449], ["O", 0.005, 0.7131, 0.5364], ["O", 0.553, 0.842, 0.9202], ["O", 0.8247, 0.1553, 0.9691], ["O", 0.5914, 0.1523, 0.5992], ["Ca", 0.9757, 0.1738, 0.5724], ["Ca", 0.7962, 0.0681, 0.6647], ["O", 0.2788, 0.0041, 0.9244], ["O", 0.5497, 0.1243, 0.662], ["O", 0.3175, 0.4862, 0.9321], ["O", 0.9955, 0.529, 0.4976], ["O", 0.3863, 0.1732, 0.4993], ["Ca", 0.6724, 0.896, 0.56], ["Ca", 0.1875, 0.039, 0.5172], ["O", 0.0052, 0.4993, 0.9685], ["O", 0.5021, 0.9505, 0.4994], ["O", 0.1738, 0.7555, 0.5805], ["O", 0.7872, 0.5269, 0.5841], ["Ca", 0.3333, 0.3382, 0.9539], ["O", 0.2837, 0.2572, 0.6948], ["Ca", 0.6265, 0.5091, 0.5601], ["O", 0.6953, 0.4256, 0.4959], ["Ca", 0.4226, 0.8955, 0.6579], ["O", 0.515, 0.5057, 0.9698], ["O", 0.1494, 0.2709, 0.602], ["O", 0.1896, 0.4072, 0.6457], ["Ca", 0.2547, 0.2721, 0.7296], ["O", 0.6977, 0.8373, 0.4994], ["O", 0.1653, 0.3486, 0.9703], ["Ca", 0.1539, 0.1642, 0.8515], ["Ca", 0.4218, 0.4543, 0.864], ["Ca", 0.7321, 0.2762, 0.573], ["O", 0.3682, 0.8931, 0.6232], ["Ca", 0.7675, 0.0485, 0.9058], ["Ca", 0.0039, 0.167, 0.9506], ["Hf", 0.1304, 0.6739, 0.5168], ["O", 0.7886, 0.1317, 0.5499], ["O", 0.3216, 0.0306, 0.5477], ["O", 0.3926, 0.6122, 0.884], ["Ca", 0.6293, 0.9845, 0.9529], ["Ca", 0.1363, 0.0626, 0.9017], ["Ca", 0.1896, 0.9359, 0.9584], ["Ca", 0.9368, 0.1219, 0.5183], ["Ca", 0.3458, 0.3757, 0.6264], ["O", 0.4479, 0.9792, 0.9687], ["Ca", 0.7417, 0.5131, 0.62], ["Ca", 0.8162, 0.3607, 0.5175], ["O", 0.853, 0.9772, 0.5931], ["Ca", 0.8419, 0.7672, 0.5199], ["O", 0.3254, 0.3285, 0.831], ["O", 0.9263, 0.2937, 0.6761], ["O", 0.7184, 0.8825, 0.8811], ["O", 0.0229, 0.3479, 0.9292], ["O", 0.9842, 0.9673, 0.4999]]}, "definitions": "The barrier for holes is the channel's valence edge less the insulator's, and that for electrons is the insulator's conduction edge less the channel's. By our own rule, the glass's valence edge passes over one filled level for every 20 anions, which in oxides usually puts it 0.2 to 0.7 eV under the highest, and with nitrogen can put it further. Its conduction edge passes over up to as many empty levels that are spread over fewer than ten atoms.", "run_times": ["r²SCAN and HSE06 on the channel's crystal (4 atoms): 11 s on 16 vCPUs (Intel Xeon).", "melt, quench and vibrations of the glass with PET-MAD, 6 runs (109 atoms): 2,020 to 2,781 s each on 4 vCPUs (AMD EPYC).", "r²SCAN relaxation of the glass in the DFT code, 6 runs (109 atoms): 121 to 894 s each on 16 vCPUs (AMD EPYC).", "levels of the glass in the DFT code, once with HSE06 and twice with dielectric-dependent PBE0, 6 runs (109 atoms): 330 to 530 s each on 16 vCPUs (AMD EPYC).", "melt and quench of the insulator on the channel with PET-MAD, 10 runs (292 atoms): 1,151 to 2,296 s each on 16 vCPUs (AMD EPYC).", "r²SCAN relaxation of the stack in the DFT code, 10 runs (382 atoms): 377 to 1,140 s each on 16 vCPUs (AMD EPYC, Intel Xeon)."]}